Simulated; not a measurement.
{"property": "core-level binding energies and their shifts (XPS)", "surface": "amorphous SiO₂ with 4.1 OH per nm²", "species": "What this step leaves on the surface.", "step": "Later ligand exchange, on amorphous SiO₂ with 4.1 OH per nm²: first AlMe₃ monomer binds at O–H and loses Me as CH₄; then the grafted group loses Me as CH₄ to another O–H; and in this step the grafted group loses Me as CH₄ to another O–H", "equation": "O–H* + (O)₂AlMe* → (O)₃Al* + CH₄", "notation": "A star marks what is bound to the surface. The atoms before a grafted atom count the surface's hydrogens that its ligands have taken, and it may be bonded to more. Me is methyl.", "molecules": ["AlMe₃, trimethylaluminium (TMA)", "CH₄, methane"], "structure_from": "r²SCAN+rVV10 in our DFT code relaxed it, after a search with a learned potential. Nothing here shows that the step occurs, and the product may have lower forms.", "series": ["Core levels after a step on several surfaces: first AlMe₃ monomer binds at X–H and loses Me as CH₄; then the grafted group loses Me as CH₄ to another X–H; and in this step the grafted group loses Me as CH₄ to another X–H, changing the surface", "Core levels after a step on amorphous SiO₂ with 4.1 OH per nm²: first MMe₃ binds at O–H and loses Me as CH₄; then the grafted group loses Me as CH₄ to another O–H; and in this step the grafted group loses Me as CH₄ to another O–H, changing the central atom M", "Core levels after a step on amorphous SiO₂ with 4.1 OH per nm²: first AlL₃ binds at O–H and loses L as HL; then the grafted group loses L as HL to another O–H; and in this step the grafted group loses L as HL to another O–H, changing the ligand L", "Core levels after a step on amorphous SiO₂ with 4.1 OH per nm²: AlMe₃ monomer loses one Me after another, the first as it arrives from the gas, changing the number of ligands already lost"], "slab": "The slab was cut from a glass that the learned potential PET-MAD-S 1.6 quenched from the melt, and that r²SCAN+rVV10 relaxed to zero stress. Its lower part is held, and the cut bonds there are capped with H or OH. That potential chose which silanols to condense, and annealed the top, and r²SCAN+rVV10 then chose among several forms. Here its cell has 60 O, 29 Si, 9 H and Al in all, on 1.45 nm², which makes 0.69 of the added species per nm². This is one patch of 1.5 nm² of one glass, whose sites differ from each other and from other patches'. It has strained small rings, and hollows about 5 Å deep. The clean face is metastable, as a rearranged form of a slab of 101 atoms lies about 1.6 eV lower in r²SCAN+rVV10.", "definition": "A binding energy is the energy that takes one electron out of that atom's core shell, with the other electrons relaxed and the nuclei held, as in the main line of an X-ray photoelectron spectrum (XPS). It counts from the clean face's vacuum level, with the substrate's own lines held where they are on the clean face, as spectra are aligned in practice. A measured spectrum counts from the sample's Fermi level, and so lies several eV lower, so it's the distances between the lines here, the substrate's included, that compare with one. A shift is this line less the other, so that a positive one is a higher binding energy. Its initial-state part is the change in the depth of the shell's Kohn–Sham level without a hole, and its final-state part is the rest, which is negative where the hole is better screened. Satellites, multiplets and vibrations are left out.", "method": "Plane-wave PAW DFT in VASP 6.6.1, in r²SCAN, HSE06 and PBEsol, all on that one structure, with a cutoff of 450 eV, real-space projectors, Gaussian smearing of 0.05 eV, the Γ point, and the Coulomb kernel cut off across the vacuum. The PAW files are O, Si_GW, H and Al_GW. Each energy is the difference of two self-consistent total energies, with and without the hole (ΔSCF). The hole is spherical and has no spin, and the rest of the core is frozen. The runs have no spin. The electron leaves the slab. Our own classical correction turns the thin slab, with a hole in every cell, into a thick solid with one hole. It treats the hole as a charge in a layered dielectric (after Komsa and Pasquarello, Phys. Rev. Lett. 110, 095505, 2013), whose permittivity is the slab's own answer to a field in r²SCAN. With a hole the bands' fillings are held, with few or no empty bands, so VASP's warnings of too few bands and of their order are expected. The energy is minimised until a step gains under 3 meV, or for at most 16 steps (twice, if those still gain over 30), in PBEsol from the ground state's orbitals, and then in each other functional from the last one's. That aims at the state which grows out of the ground state, though where the hole pulls an empty level down, electrons can drift into it. Charges are Bader's, from critic2, and count the hole's own. They're only a rough guide to a shift, since a hole makes its atom's basin swell, and the border between two atoms of one element moves easily. So a species' gain of Bader electrons overstates what the hole draws from the slab, most of all where its atom is bonded to the surface. A bond here is a distance within about 0.4 Å of the sum of two covalent radii. For H that is 0.3 Å, so a line's fragment may be named without an H that bridges to the surface.", "scale": "The calculation gives only differences, so each functional is made to match one measured line of each element, which no shift depends on: Al 2p3/2 at 72.7 eV from the Fermi level in aluminium (as given by Preobrajenski et al., 2021), with HSE06 made to match r²SCAN on AlCl3 gas instead; O 1s at 539.9 eV in H2O gas (as given by Ozaki et al., 2016); Si 2p3/2 at 107.1 eV in SiH4 gas (our estimate from the 107.3 eV that Ozaki et al., 2016 give for Si 2p, which we take for the doublet's centre). ", "known_errors": "Our lab check was on OH, water and small molecules on oxides, half of them on TiO₂. r²SCAN missed 14 measured shifts between two lines of one element in one sample by 0.30 eV on average, or 11% of their mean size (HSE06 by 0.31 eV and PBEsol by 0.29 eV), and by 1.1 at most, and had the right sign in 14 of the 14 of 0.2 eV or more. It missed 4 distances between lines of unlike elements by 0.34 eV on average, or 0.16% (HSE06 by 0.26 eV and PBEsol by 0.53 eV), and by 0.5 at most. That met our own marks. It had no case like this one, with such a species on this sort of substrate, so these values' errors may be larger. The scale of Al is set in a metallic crystal, and carries over to other materials less well. On such scales r²SCAN's binding energies of gases were off from measurements by -0.1 to +0.1 eV for Sn, -1.2 to -0.3 eV for Ti, -1.1 to -0.3 eV for Cr, +0.3 to +0.4 eV for Fe and +0.2 to +0.9 eV for Co (at most 0.3%), and no other element was tested. A distance between such a line and another element's has that error too, and shifts between like compounds should be surer. On the molecules by which we chose the PAW files, r²SCAN's shifts differed on average from those of all-electron PySCF, whose whole core relaxes, by 0.15 eV for Al (6%; 6 molecules; 0.09 eV in the final-state part alone), 0.03 eV for O (2%; 8 molecules; 0.05 eV in the final-state part alone) and 0.18 eV for Si (7%; 6 molecules; 0.11 eV in the final-state part alone). In tests on a few insulators and semiconductors, a line moved by 0.03 eV on average and 0.16 at most with the holes twice as far apart, at the same coverage (21 holes, in PBEsol); by 0.03 eV on average and 0.10 at most with a thicker slab (9 holes, in PBEsol); by 0.01 eV on average and 0.08 at most with a finer k-mesh (15 holes, in PBEsol); by 0.03 eV on average and 0.13 at most with a cutoff of 600 eV and exact projectors (9 holes, in r²SCAN). Between our thin slabs of one compound, the distance of the substrate's own lines from each other varies by up to about 0.4 eV (0.7 in SrTiO₃). No shift of a surface species from a free molecule was checked against measurements, and such a one also has the error of the face's vacuum level. The lines are for this coverage, and include the field of the species in the other cells. In three PBEsol tests outside metals, a quarter of the coverage moved a line by 0.14 to 0.37 eV, or 14 to 27% of the species' change to the vacuum level. A line also depends on its structure: bonds 0.02 Å shorter moved one molecule's Hf 4f by 0.22 eV.", "substrate": {"about": "Its own lines are of a hole on one atom near the clean slab's middle, which is only 5 Å under its outermost atoms, moved by their initial-state shifts to the mean of that element's atoms there.", "binding_energy_eV": {"Si 2p3/2": {"r²SCAN": 108.86, "HSE06": 108.91, "PBEsol": 108.59}, "O 1s": {"r²SCAN": 538.2, "HSE06": 538.17, "PBEsol": 538.16}}, "standard_deviation_of_those_atoms'_levels_in_r²SCAN_eV": {"Si": 0.18, "O": 0.16}, "electronic_permittivity_in_the_slab's_middle_in_r²SCAN": 2.3, "change_of_the_vacuum_level_from_the_clean_face's_in_r²SCAN_eV": -0.3}, "lines": [{"line": "Al 2p3/2", "atom": "Al1", "which_is": "Al, bonded to 3 O of the surface", "atoms_like_it_with_itself": 1, "bond_lengths_ang": {"surface O": [1.68, 1.7, 1.73]}, "height_over_the_clean_face's_outermost_heavy_atom_ang": -0.4, "binding_energy_eV": {"r²SCAN": 81.69, "HSE06": 81.73, "PBEsol": 81.49}, "shifts": [{"from": "free AlMe3's Al bonded to 3 C", "eV": {"r²SCAN": 2.35, "HSE06": 2.43, "PBEsol": 2.17}, "initial-state_part_in_r²SCAN_eV": 2.6, "final-state_part_in_r²SCAN_eV": -0.25}], "in_r²SCAN": {"bader_charge_without_and_with_the_hole_e": [2.47, 2.91], "species'_gain_of_bader_electrons_with_the_hole": 0.56, "correction_for_the_hole's_images_already_included_eV": 2.26}}, {"line": "O 1s", "atom": "O2", "which_is": "surface O bonded to Si, and to Al of the species", "atoms_like_it_with_itself": 1, "bond_lengths_ang": {"Si": [1.6], "species Al": [1.68]}, "height_over_the_clean_face's_outermost_heavy_atom_ang": -0.4, "binding_energy_eV": {"r²SCAN": 537.36, "HSE06": 537.35, "PBEsol": 537.4}, "shifts": [{"from": "the substrate's own line", "eV": {"r²SCAN": -0.85, "HSE06": -0.82, "PBEsol": -0.77}, "initial-state_part_in_r²SCAN_eV": -1.04, "final-state_part_in_r²SCAN_eV": 0.19}], "in_r²SCAN": {"bader_charge_without_and_with_the_hole_e": [-1.6, -0.87], "correction_for_the_hole's_images_already_included_eV": 2.26}}, {"line": "O 1s", "atom": "O3", "which_is": "surface O bonded to Si, and to Al of the species", "atoms_like_it_with_itself": 2, "bond_lengths_ang": {"Si": [1.64], "species Al": [1.73]}, "height_over_the_clean_face's_outermost_heavy_atom_ang": -0.7, "binding_energy_eV": {"r²SCAN": 537.95, "HSE06": 537.95, "PBEsol": 537.95}, "shifts": [{"from": "the substrate's own line", "eV": {"r²SCAN": -0.25, "HSE06": -0.22, "PBEsol": -0.21}, "initial-state_part_in_r²SCAN_eV": -0.25, "final-state_part_in_r²SCAN_eV": 0.0}], "in_r²SCAN": {"bader_charge_without_and_with_the_hole_e": [-1.61, -0.88], "range_of_the_like_atoms'_initial-state_shifts_from_this_one_eV": [0.0, 0.14], "correction_for_the_hole's_images_already_included_eV": 2.25}}], "agreement_of_the_functionals": {"shifts_whose_sign_they_agree_on": 3, "shifts_whose_sign_they_disagree_on": 0, "their_mean_span": "0.13 eV, or 11% of the shifts' mean size"}, "clean_face's_top_atoms'_binding_energies_in_r²SCAN_eV": ["O bonded to H and Si, 0.0 Å deep: 537.80", "O bonded to H and Si, 0.4 Å deep: 538.92", "O bonded to 2 Si, 2.8 Å deep: 538.15"], "structure": {"about": "In Å, with z along the outward normal. The atoms with lines are numbered, and the rest of the species and the slab's nearest atoms follow.", "cell_ang": [[12.048, 0.0, 0.0], [-0.184, 12.041, 0.0], [0.0, 0.0, 21.0]], "atoms": ["Al1 0.00 0.00 0.00", "O2 -1.19 1.18 0.02", "O3 1.54 0.74 -0.23", "Si -1.09 2.42 -0.99", "Si 1.86 2.16 -0.98", "O -0.73 -1.54 0.08", "O -2.14 3.50 -0.50", "O -1.33 1.80 -2.52", "O 0.46 2.98 -1.06", "O 2.47 1.78 -2.46", "O 2.96 3.23 -0.34", "Si -1.51 -2.51 -0.95", "O -1.96 -1.61 -2.24", "H -2.14 4.45 -0.71"]}, "run_times": ["the ground state of a slab in VASP, in PBEsol and then r²SCAN and then HSE06, with its answer to a field (99 atoms): 701 s on 16 vCPUs (AMD EPYC).", "a core hole of a slab in VASP, in PBEsol and then r²SCAN and then HSE06, 3 runs (99 atoms): 371 to 486 s each on 16 vCPUs (AMD EPYC, Intel Xeon)."]}